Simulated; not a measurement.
{"subject": "Diffusion of Ti along the coincidence interface of Cu(111) with Ta-terminated trigonal Ta2N(0001)", "series": ["Solutes and the host's own atoms diffusing along the coincidence interface of Cu(111) with Ta-terminated trigonal Ta2N(0001), in which the moving element changes", "Diffusion of Ti along interfaces of Cu (fcc), in which the liner or cap changes"], "method": "Plane-wave PAW r²SCAN, at a cutoff of 510 eV, with no spin–orbit coupling, zero-point energy, tunnelling or entropy. The periodic cell has 435 sites and one defect, 15.8 Å from its images. Its size is fixed, as are the atoms at its second interface, 14.7 Å away through the Cu and 9.8 Å on the other side. The perfect crystal's cell has 108 sites, and meshes that are about as dense. A learned potential proposed the defect's forms and the hops between them, some of several atoms at once, from 4.5 Å into the Cu, where heights are negative, to 1.0 Å beyond the interface. The guest wasn't tried on the sites of the Ta2N or inside that, where it may lie lower. An optimiser of ours then relaxed on r²SCAN's forces the forms that might be lowest, and the forms and saddles of the lowest routes, aiming at 0.03 eV/Å, on 2 k-points and with a Gaussian smearing of 0.25 eV. It passed by those of the host's hops that the potential, corrected by the case's DFT results, put about 0.3 eV or more under their route's top. Hops in which atoms pass from site to site in a ring round the cell were left out. Each relaxed hop was traced from end to end, in steps that move no atom by more than about 1 Å, so a short one may have no points but its ends and its top. No frequencies were calculated. Each energy is a single point on 12 k-points, with a search for lower electronic states, extrapolated from a smearing of 0.15 eV. There the program solves a few k-points and interpolates to the rest, and the search's trials take a coarser mesh. The other methods are such single points on r²SCAN's deciding structures, on 12 k-points, scaled to their own volume of Cu: PBEsol (480 eV, lengths × 0.9964) and RPBE (480 eV, lengths × 1.0269). Lengths, charges and moments are r²SCAN's. A route is a chain of hops that carries Ti on without end, at least partly along the named direction, and its migration barrier is its highest point over that defect's lowest form. A guest and its vacancy or extra atom travel together, within about half the cell's width, so routes on which they part are left out. Each activation energy counts from the lowest state in its own cell, so where the interface binds the mover it can have a higher one than the crystal and still carry more. An activation energy adds the cost of forming that defect from the lowest state of Ti in the same cell, with the host's atoms taken from or given to the perfect crystal.", "known_errors": "In random cases without a gap, a second search, twice as hard and on another potential, changed the easiest direction's value by 0.03 eV on average (2% of the mean value), and by over 0.1 eV in 4 of 32, and the other direction's by 0.02 eV on average (1% of the mean value), and by over 0.1 eV in 3 of 32. In tests, mostly of metals' grain boundaries, a new search in a cell of about twice the area changed the easiest direction's value by 0.15 eV on average (8% of the mean value), and by over 0.1 eV in 7 of 12, and the other direction's by 0.13 eV on average (6% of the mean value), and by over 0.1 eV in 3 of 11. One ordered boundary or interface at 0 K isn't a real one, which is more disordered and has many routes.", "lab_check": "This sort missed its lab check, of activation energies along wires' interfaces. Differences between liners or caps were off by 0.39 eV, or 128% of their measured size. Real liners and caps are often amorphous, and ours are crystals.", "clean_interface": {"method": "r²SCAN", "surface_cells_of_wire_and_partner": [13, 9], "angle_between_their_shortest_lattice_vectors_deg": 13.9, "wire_strain_percent": 0, "partner_principal_strains_percent": [-1.2, -1.2], "wire_thickness_A": 14.7, "partner_thickness_A": 9.8, "wire_atoms_in_a_full_layer": 13, "wire_atoms_added_at_the_interface": 0, "wires_outer_layers": [{"atoms": 13, "spacing_from_the_partners_first_layer_A": 2.23}], "pairs_across_the_interface": {"Cu-N": {"shortest_A": 3.5}, "Cu-Ta": {"shortest_A": 2.48, "within_3.62_A": {"pairs_per_nm2": 51.4, "mean_A": 2.85}}}, "work_of_separation_J_m2": 3.96, "work_of_parting_one_layer_within_the_wire_J_m2": 2.92, "found_by": "learned potentials' searches over translations and the number of the wire's atoms, with the lowest forms relaxed in r²SCAN. The orientation and termination were chosen, and the interface was kept sharp."}, "doubts": ["This cell has three times the area of our usual one for this interface, in which a defect can join its own image, so other movers' values in that one aren't strictly comparable."], "in_the_perfect_crystal": [{"defect": "Ti on a site", "searched": {"PET-MAD": {"starts": 5, "forms": 1}, "r²SCAN": {"forms": 1}}, "forms": [{"form": "A", "Ti": {"neighbours_A": {"Cu": [2.57, 2.57, 2.57, 2.57, 2.57, 2.57, 2.57, 2.57, 2.57, 2.57, 2.57, 2.58]}, "next_atom_beyond_those_A": 3.57, "Voronoi_volume_A3": 12.0, "from_the_nearest_Cu_site_A": 0.0, "Bader_charge_e": 1.39, "moment_muB": -0.0}, "over_the_lowest_form_eV": {"r²SCAN": 0.0}}], "lowest_form_over_the_lowest_state_of_Ti_here_eV": {"r²SCAN": 0.0, "PBEsol": 0.0, "RPBE": 0.0}}, {"defect": "Ti in place of Cu, with one Cu vacancy", "searched": {"PET-MAD": {"starts": 20, "forms": 7, "paths": 17}, "r²SCAN": {"forms": 7, "paths": 2, "further_tops_looked_at": 5}}, "forms": [{"form": "A", "Ti": {"neighbours_A": {"Cu": [2.57, 2.57, 2.57, 2.57, 2.57, 2.57, 2.57, 2.57, 2.58, 2.58, 2.58, 2.58]}, "next_atom_beyond_those_A": 3.56, "Voronoi_volume_A3": 12.1, "from_the_nearest_Cu_site_A": 0.0, "Bader_charge_e": 1.39, "moment_muB": 0.0}, "emptiest_Cu_site_before_it_was_emptied": {"neighbours_A": {"Cu": [2.53, 2.53, 2.53, 2.53, 2.53, 2.53, 2.53, 2.53, 2.53, 2.53, 2.53, 2.53]}, "next_atom_beyond_those_A": 3.58, "Voronoi_volume_A3": 11.4}, "nearest_atom_to_that_site_now_A": 2.48, "Ti_to_that_A": 6.69, "over_the_lowest_form_eV": {"r²SCAN": 0.0}}, {"form": "B", "Ti": {"neighbours_A": {"Cu": [2.53, 2.53, 2.53, 2.53, 2.56, 2.56, 2.63, 2.63, 2.63, 2.63, 2.67]}, "next_atom_beyond_those_A": 3.39, "Voronoi_volume_A3": 13.3, "from_the_nearest_Cu_site_A": 0.17, "Bader_charge_e": 1.39, "moment_muB": -0.0}, "emptiest_Cu_site_before_it_was_emptied": {"neighbours_A": {"Cu": [2.53, 2.53, 2.53, 2.53, 2.53, 2.53, 2.53, 2.53, 2.53, 2.53, 2.53, 2.53]}, "next_atom_beyond_those_A": 3.58, "Voronoi_volume_A3": 11.4}, "nearest_atom_to_that_site_now_A": 2.36, "Ti_to_that_A": 2.36, "over_the_lowest_form_eV": {"r²SCAN": 0.01}}, {"form": "C", "Ti": {"neighbours_A": {"Cu": [2.57, 2.57, 2.57, 2.57, 2.57, 2.57, 2.57, 2.57, 2.57, 2.57, 2.58, 2.58]}, "next_atom_beyond_those_A": 3.56, "Voronoi_volume_A3": 12.0, "from_the_nearest_Cu_site_A": 0.0, "Bader_charge_e": 1.39, "moment_muB": 0.0}, "emptiest_Cu_site_before_it_was_emptied": {"neighbours_A": {"Cu": [2.53, 2.53, 2.53, 2.53, 2.53, 2.53, 2.53, 2.53, 2.53, 2.53, 2.53, 2.53]}, "next_atom_beyond_those_A": 3.58, "Voronoi_volume_A3": 11.4}, "nearest_atom_to_that_site_now_A": 2.49, "Ti_to_that_A": 5.65, "over_the_lowest_form_eV": {"r²SCAN": 0.05}}, {"form": "D", "Ti": {"neighbours_A": {"Cu": [2.56, 2.56, 2.57, 2.57, 2.57, 2.57, 2.57, 2.57, 2.57, 2.57, 2.57, 2.57]}, "next_atom_beyond_those_A": 3.56, "Voronoi_volume_A3": 12.0, "from_the_nearest_Cu_site_A": 0.01, "Bader_charge_e": 1.39, "moment_muB": -0.0}, "emptiest_Cu_site_before_it_was_emptied": {"neighbours_A": {"Cu": [2.53, 2.53, 2.53, 2.53, 2.53, 2.53, 2.53, 2.53, 2.53, 2.53, 2.53, 2.53]}, "next_atom_beyond_those_A": 3.58, "Voronoi_volume_A3": 11.4}, "nearest_atom_to_that_site_now_A": 2.49, "Ti_to_that_A": 3.58, "over_the_lowest_form_eV": {"r²SCAN": 0.07}}], "lowest_form_over_the_lowest_state_of_Ti_here_eV": {"r²SCAN": 1.13, "PBEsol": 1.23, "RPBE": 0.98}, "main_hops": [{"hop": 1, "between_forms": ["B", "B"], "atoms_that_move_A": [["Ti", 2.19]], "Ti_at_the_top": {"neighbours_A": {"Cu": [2.41, 2.41, 2.41, 2.41, 2.75, 2.75, 2.75, 2.76]}, "next_atom_beyond_those_A": 3.28, "Voronoi_volume_A3": 14.9, "Bader_charge_e": 1.4, "moment_muB": 0.33}, "top_over_its_two_ends_eV": {"r²SCAN": [0.57, 0.57]}, "top_over_the_lowest_form_eV": {"r²SCAN": 0.57}}, {"hop": 2, "between_forms": ["D", "B"], "atoms_that_move_A": [["Cu", 2.42]], "Cu_at_the_top": {"neighbours_A": {"Cu": [2.33, 2.33, 2.35, 2.35, 2.67, 2.74, 2.76], "Ti": [2.69]}, "next_atom_beyond_those_A": 3.25, "Voronoi_volume_A3": 14.4, "Bader_charge_e": -0.02, "moment_muB": -0.0}, "top_over_its_two_ends_eV": {"r²SCAN": [0.67, 0.73]}, "top_over_the_lowest_form_eV": {"r²SCAN": 0.73}}], "lowest_route_in_any_direction": {"hops_in_a_repeat": 5, "repeat_A": 2.53, "highest_hop": 2, "migration_barrier_eV": {"r²SCAN": 0.73, "PBEsol": 0.74, "RPBE": 0.63}}}, {"defect": "Ti as an interstitial, or on a site beside an interstitial Cu atom", "not_calculated": "The learned potential put this defect's forms, and any routes that it found, over 1 eV above another's."}], "at_the_interface": [{"defect": "Ti on a site", "searched": {"PET-MAD": {"starts": 26, "forms": 10}, "r²SCAN": {"forms": 6}}, "forms": [{"form": "A", "Ti": {"height_A": -1.16, "neighbours_A": {"Cu": [2.5, 2.52, 2.52, 2.55, 2.56, 2.57, 2.58, 2.73, 2.91, 3.18], "Ta": [2.65, 2.96, 3.26]}, "next_atom_beyond_those_A": 3.67, "Voronoi_volume_A3": 13.4, "from_the_nearest_Cu_site_A": 0.05, "Bader_charge_e": 1.26, "moment_muB": 0.0}, "over_the_lowest_form_eV": {"r²SCAN": 0.0}}, {"form": "B", "Ti": {"height_A": -1.16, "neighbours_A": {"Cu": [2.47, 2.52, 2.52, 2.55, 2.57, 2.59, 2.65, 2.72, 2.85], "Ta": [2.64, 2.97]}, "next_atom_beyond_those_A": 3.33, "Voronoi_volume_A3": 13.4, "from_the_nearest_Cu_site_A": 0.13, "Bader_charge_e": 1.25, "moment_muB": 0.0}, "over_the_lowest_form_eV": {"r²SCAN": 0.12}}], "lowest_form_over_the_lowest_state_of_Ti_here_eV": {"r²SCAN": 0.0, "PBEsol": 0.0, "RPBE": 0.0}}, {"defect": "Ti in place of Cu, with one Cu vacancy", "searched": {"PET-MAD": {"starts": 270, "forms": 226, "paths": 344}, "r²SCAN": {"forms": 26, "paths": 12, "further_tops_looked_at": 4}}, "forms": [{"form": "A", "Ti": {"height_A": -1.15, "neighbours_A": {"Cu": [2.46, 2.54, 2.55, 2.56, 2.58, 2.65, 2.66, 2.76, 2.89], "Ta": [2.65, 2.92]}, "next_atom_beyond_those_A": 3.31, "Voronoi_volume_A3": 13.6, "from_the_nearest_Cu_site_A": 0.17, "Bader_charge_e": 1.25, "moment_muB": 0.0}, "emptiest_Cu_site_before_it_was_emptied": {"height_A": -1.46, "neighbours_A": {"Cu": [2.38, 2.38, 2.38, 2.46, 2.46, 2.46, 2.48, 2.48, 2.48], "Ta": [2.48]}, "next_atom_beyond_those_A": 3.43, "Voronoi_volume_A3": 11.2}, "nearest_atom_to_that_site_now_A": 2.18, "Ti_to_that_A": 7.21, "over_the_lowest_form_eV": {"r²SCAN": 0.0}}, {"form": "B", "Ti": {"height_A": -1.15, "neighbours_A": {"Cu": [2.47, 2.52, 2.53, 2.57, 2.57, 2.62, 2.64, 2.73, 2.82], "Ta": [2.64, 2.97]}, "next_atom_beyond_those_A": 3.35, "Voronoi_volume_A3": 13.5, "from_the_nearest_Cu_site_A": 0.16, "Bader_charge_e": 1.25, "moment_muB": 0.0}, "emptiest_Cu_site_before_it_was_emptied": {"height_A": -1.46, "neighbours_A": {"Cu": [2.38, 2.38, 2.38, 2.46, 2.46, 2.46, 2.48, 2.48, 2.48], "Ta": [2.48]}, "next_atom_beyond_those_A": 3.43, "Voronoi_volume_A3": 11.2}, "nearest_atom_to_that_site_now_A": 2.18, "Ti_to_that_A": 6.8, "over_the_lowest_form_eV": {"r²SCAN": 0.02}}, {"form": "C", "Ti": {"height_A": -1.18, "neighbours_A": {"Cu": [2.46, 2.47, 2.48, 2.55, 2.57, 2.61, 2.7, 2.95, 3.18], "Ta": [2.65, 2.95, 3.19]}, "next_atom_beyond_those_A": 3.51, "Voronoi_volume_A3": 14.0, "from_the_nearest_Cu_site_A": 0.09, "Bader_charge_e": 1.24, "moment_muB": 0.0}, "emptiest_Cu_site_before_it_was_emptied": {"height_A": -1.46, "neighbours_A": {"Cu": [2.38, 2.38, 2.38, 2.46, 2.46, 2.46, 2.48, 2.48, 2.48], "Ta": [2.48]}, "next_atom_beyond_those_A": 3.43, "Voronoi_volume_A3": 11.2}, "nearest_atom_to_that_site_now_A": 2.21, "Ti_to_that_A": 2.42, "over_the_lowest_form_eV": {"r²SCAN": 0.07}}, {"form": "D", "Ti": {"height_A": -1.13, "neighbours_A": {"Cu": [2.45, 2.51, 2.56, 2.57, 2.58, 2.61, 2.69, 2.73, 2.98], "Ta": [2.76, 2.87, 3.05]}, "next_atom_beyond_those_A": 3.43, "Voronoi_volume_A3": 13.6, "from_the_nearest_Cu_site_A": 0.1, "Bader_charge_e": 1.24, "moment_muB": -0.0}, "emptiest_Cu_site_before_it_was_emptied": {"height_A": -1.46, "neighbours_A": {"Cu": [2.38, 2.38, 2.38, 2.46, 2.46, 2.46, 2.48, 2.48, 2.48], "Ta": [2.48]}, "next_atom_beyond_those_A": 3.43, "Voronoi_volume_A3": 11.2}, "nearest_atom_to_that_site_now_A": 2.22, "Ti_to_that_A": 4.87, "over_the_lowest_form_eV": {"r²SCAN": 0.22}}, {"form": "E", "Ti": {"height_A": -1.13, "neighbours_A": {"Cu": [2.43, 2.49, 2.58, 2.59, 2.67, 2.74, 2.8, 2.89, 3.05], "Ta": [2.62, 2.98]}, "next_atom_beyond_those_A": 3.23, "Voronoi_volume_A3": 15.0, "from_the_nearest_Cu_site_A": 0.53, "Bader_charge_e": 1.25, "moment_muB": -0.0}, "emptiest_Cu_site_before_it_was_emptied": {"height_A": -1.04, "neighbours_A": {"Cu": [2.39, 2.44, 2.51, 2.52, 2.55, 2.55, 2.57, 2.67, 3.0], "Ta": [2.64, 2.76, 2.98]}, "next_atom_beyond_those_A": 3.5, "Voronoi_volume_A3": 12.6}, "nearest_atom_to_that_site_now_A": 2.0, "Ti_to_that_A": 2.0, "over_the_lowest_form_eV": {"r²SCAN": 0.95}}, {"form": "F", "Ti": {"height_A": -1.16, "neighbours_A": {"Cu": [2.47, 2.51, 2.51, 2.54, 2.56, 2.59, 2.66, 2.7, 2.87], "Ta": [2.65, 2.97]}, "next_atom_beyond_those_A": 3.29, "Voronoi_volume_A3": 13.4, "from_the_nearest_Cu_site_A": 0.09, "Bader_charge_e": 1.25, "moment_muB": 0.0}, "emptiest_Cu_site_before_it_was_emptied": {"height_A": -1.04, "neighbours_A": {"Cu": [2.39, 2.44, 2.51, 2.52, 2.55, 2.55, 2.57, 2.67, 3.0], "Ta": [2.64, 2.76, 2.98]}, "next_atom_beyond_those_A": 3.5, "Voronoi_volume_A3": 12.6}, "nearest_atom_to_that_site_now_A": 2.07, "Ti_to_that_A": 4.3, "over_the_lowest_form_eV": {"r²SCAN": 1.25}}], "lowest_form_over_the_lowest_state_of_Ti_here_eV": {"r²SCAN": 0.28, "PBEsol": 0.38}, "main_hops": [{"hop": 1, "between_forms": ["D", "E"], "atoms_that_move_A": [["Cu", 2.05], ["Ti", 1.96]], "Ti_at_the_top": {"height_A": -1.14, "neighbours_A": {"Cu": [2.39, 2.52, 2.54, 2.59, 2.72, 2.74, 2.84, 3.06, 3.14], "Ta": [2.62, 3.01, 3.1]}, "next_atom_beyond_those_A": 3.52, "Voronoi_volume_A3": 15.0, "Bader_charge_e": 1.24, "moment_muB": 0.0}, "top_over_its_two_ends_eV": {"r²SCAN": [0.8, 0.07]}, "top_over_the_lowest_form_eV": {"r²SCAN": 1.02}}, {"hop": 2, "between_forms": ["F", "B"], "atoms_that_move_A": [["Cu", 2.37], ["Cu", 2.09]], "Cu_at_the_top": {"height_A": -1.14, "neighbours_A": {"Cu": [2.31, 2.44, 2.45, 2.47, 2.52, 2.53], "Ta": [2.52]}, "next_atom_beyond_those_A": 2.88, "Voronoi_volume_A3": 13.8, "Bader_charge_e": -0.19, "moment_muB": 0.0}, "top_over_its_two_ends_eV": {"r²SCAN": [0.11, 1.33]}, "top_over_the_lowest_form_eV": {"r²SCAN": 1.35}}, {"hop": 3, "between_forms": ["F", "A"], "atoms_that_move_A": [["Cu", 2.26], ["Cu", 2.16]], "Cu_at_the_top": {"height_A": -0.99, "neighbours_A": {"Cu": [2.36, 2.36, 2.47, 2.69, 2.89], "Ta": [2.61, 2.68, 2.94]}, "next_atom_beyond_those_A": 2.97, "Voronoi_volume_A3": 14.9, "Bader_charge_e": -0.26, "moment_muB": -0.0}, "top_over_its_two_ends_eV": {"r²SCAN": [0.11, 1.36]}, "top_over_the_lowest_form_eV": {"r²SCAN": 1.36}}], "lowest_route_along_[-101]": {"hops_in_a_repeat": 30, "repeat_A": {"[-101]": 8.85, "[1-21]": 2.19}, "highest_hop": 3, "migration_barrier_eV": {"r²SCAN": 1.36, "PBEsol": 1.32, "RPBE": 1.07}}, "lowest_route_along_[1-21]": {"hops_in_a_repeat": 30, "repeat_A": {"[-101]": 8.85, "[1-21]": 2.19}, "highest_hop": 3, "migration_barrier_eV": {"r²SCAN": 1.36, "PBEsol": 1.32, "RPBE": 1.07}}}, {"defect": "Ti as an interstitial, or on a site beside an interstitial Cu atom", "not_calculated": "The learned potential put this defect's forms, and any routes that it found, over 1 eV above another's."}], "result": {"in the perfect crystal": {"carried_in_r²SCAN_by": "Ti in place of Cu, with one Cu vacancy", "activation_energy_eV": {"r²SCAN": 1.87, "PBEsol": 1.98, "RPBE": 1.62}}, "along [-101]": {"carried_in_r²SCAN_by": "Ti in place of Cu, with one Cu vacancy", "activation_energy_eV": {"r²SCAN": 1.64, "PBEsol": 1.7, "RPBE": 1.47}}, "along [1-21]": {"carried_in_r²SCAN_by": "Ti in place of Cu, with one Cu vacancy", "activation_energy_eV": {"r²SCAN": 1.64, "PBEsol": 1.7, "RPBE": 1.47}}, "segregation_energy_eV_negative_if_bound": {"r²SCAN": -0.37, "PBEsol": -0.28, "RPBE": -0.41}, "easiest_top_over_the_lowest_state_in_the_perfect_crystal_eV": {"r²SCAN": 1.27, "PBEsol": 1.41, "RPBE": 1.06}, "easiest_direction_less_the_perfect_crystal_eV": {"r²SCAN": -0.23, "PBEsol": -0.28, "RPBE": -0.15}, "agreement": "The methods agree on the sign. In r²SCAN, PBEsol and RPBE the activation energy is lower along the interface. They span 0.13 eV, or 46% of the largest.", "with_the_segregation_energy_counted": {"about": "That difference plus the segregation energy is the change in the activation energy of the flux of Ti, while it's dilute and in equilibrium with the perfect crystal. A strongly bound one soon fills its sites, and then gains less.", "easiest_direction_less_the_perfect_crystal_eV": {"r²SCAN": -0.6, "PBEsol": -0.56, "RPBE": -0.56}, "agreement": "The methods agree on the sign. In r²SCAN, PBEsol and RPBE that flux has a lower activation energy along the interface. They span 0.04 eV, or 7% of the largest."}, "log10_rates": {"about": "The common logarithm of (kT/h) exp(−E/kT), per second, with that activation energy as E. The prefactor is assumed, and entropies and correlation are left out, so it may be off by a few powers of ten.", "at_100_C": {"easiest direction": {"r²SCAN": -9.3, "PBEsol": -10.1, "RPBE": -7.0, "spread": 3.1}, "perfect crystal": {"r²SCAN": -12.4, "PBEsol": -13.9, "RPBE": -9.0, "spread": 4.9}}, "at_400_C": {"easiest direction": {"r²SCAN": 0.9, "PBEsol": 0.4, "RPBE": 2.1, "spread": 1.7}, "perfect crystal": {"r²SCAN": -0.9, "PBEsol": -1.7, "RPBE": 1.0, "spread": 2.7}}}}, "structures": {"of": "Ti in place of Cu, with one Cu vacancy, at the interface, relaxed in r²SCAN", "cell_A": [[11.3773, 10.9478, 0.0], [-15.1698, 4.3791, 0.0], [0.0, 0.0, 24.4581]], "interface_at_z_A": 12.23, "symbols": "N N N N N N N N N Ta Ta Ta Ta Ta Ta Ta Ta Ta N N N N N N N N N Ta Ta Ta Ta Ta Ta Ta Ta Ta N N N N N N N N N Ta Ta Ta Ta Ta Ta Ta Ta Ta Cu Cu Cu Cu Cu Cu Cu Cu Cu Cu Cu Cu Cu Cu Cu Cu Cu Cu Cu Cu Cu Cu Cu Cu Cu Cu Cu Cu Cu Cu Cu Cu Cu Cu Cu Cu Cu Cu Cu Ta Ta Ta Ta Ta Ta Ta Ta Ta N N N N N N N N N Ta Ta Ta Ta Ta Ta Ta Ta Ta Ta Ta Ta Ta Ta Ta Ta Ta Ta Ta Ta Ta Ta Ta Ta Ta Ta Ta N N N N N N N N N Ta Ta Ta Ta Ta Ta Ta Ta Ta Ta Ta Ta Ta Ta Ta Ta Ta Ta Ta Ta Ta Ta Ta Ta Ta Ta Ta N N N N N N N N N Ta Ta Ta Ta Ta Ta Ta Ta Ta Ta Ta Ta Ta Ta Ta Ta Ta Ta Cu Cu Cu Cu Cu Cu Cu Cu Cu Cu Cu Cu Cu Cu Cu Cu Cu Cu Cu Cu Cu Cu Cu Cu Cu Cu Cu Cu Cu Cu Cu Cu Cu Cu Cu Cu Cu Cu Cu Cu Cu Cu Cu Cu Cu Cu Cu Cu Cu Cu Cu Cu Cu Cu Cu Cu Cu Cu Cu Cu Cu Cu Cu Cu Cu Cu Cu Cu Cu Cu Cu Cu Cu Cu Cu Cu Cu Cu Cu Cu Cu Cu Cu Cu Cu Cu Cu Cu Cu Cu Cu Cu Cu Cu Cu Cu Cu Cu Cu Cu Cu Cu Cu Cu Cu Cu Cu Cu Cu Cu Cu Cu Cu Cu Cu Cu Cu Cu Cu Cu Cu Cu Cu Cu Cu Cu Cu Cu Cu Cu Cu Cu Cu Cu Cu Cu Cu Cu Cu Cu Cu Cu Cu Cu Cu Cu Cu Cu Cu Cu Cu Cu Cu Cu Cu Cu Cu Cu Cu Cu Cu Cu Cu Cu Cu Cu Cu Cu Cu Cu Cu Cu Cu Cu Cu Cu Cu Cu Cu Cu Cu Cu Cu Cu Cu Cu Cu Cu Cu Cu Cu Cu Cu Cu Cu Cu Cu Cu Cu Cu Cu Cu Cu Cu Cu Cu Cu Cu Cu Cu Cu Cu Cu Cu Cu Cu Cu Cu Cu Cu Cu Cu Cu Cu Cu Cu Cu Cu Cu Cu Cu Cu Ti", "lowest_form_A": [[1.26, 7.54, 19.55], [5.49, 3.16, 19.59], [-1.69, 6.8, 19.56], [3.37, 5.35, 19.55], [2.53, 2.43, 19.56], [-4.65, 6.08, 19.56], [0.41, 4.61, 19.55], [-0.44, 1.72, 19.59], [-2.54, 3.87, 19.59], [0.0, 6.32, 20.85], [4.21, 1.93, 20.85], [-2.97, 5.6, 20.85], [2.1, 4.14, 20.85], [1.27, 1.22, 20.85], [2.94, 7.04, 20.85], [-0.84, 3.46, 20.9], [7.21, 2.64, 20.9], [5.0, 4.84, 20.9], [-5.07, 14.11, 19.55], [-0.83, 9.73, 19.59], [-8.01, 13.37, 19.56], [-2.95, 11.92, 19.55], [-3.79, 9.0, 19.56], [-10.97, 12.65, 19.56], [-5.91, 11.18, 19.55], [-6.76, 8.29, 19.59], [-8.87, 10.44, 19.59], [-6.32, 12.89, 20.85], [-2.11, 8.5, 20.85], [-9.29, 12.17, 20.85], [-4.23, 10.71, 20.85], [-5.05, 7.79, 20.85], [-3.38, 13.61, 20.85], [-7.16, 10.03, 20.9], [0.88, 9.21, 20.9], [-1.32, 11.41, 20.9], [3.78, 16.3, 19.55], [8.02, 11.92, 19.59], [0.84, 15.56, 19.56], [5.9, 14.11, 19.55], [5.06, 11.19, 19.56], [-2.12, 14.84, 19.56], [2.94, 13.37, 19.55], [2.09, 10.48, 19.59], [-0.02, 12.63, 19.59], [2.53, 15.08, 20.85], [6.74, 10.69, 20.85], [-0.44, 14.36, 20.85], [4.62, 12.9, 20.85], [3.8, 9.98, 20.85], [5.47, 15.8, 20.85], [1.68, 12.22, 20.9], [9.73, 11.4, 20.9], [7.53, 13.6, 20.9], [5.65, 5.27, 23.28], [-4.49, 5.15, 23.07], [0.28, 0.52, 23.12], [-0.79, 2.68, 23.28], [-1.87, 5.09, 23.12], [-3.38, 7.3, 23.03], [1.64, 2.77, 23.07], [0.53, 4.94, 23.03], [-0.96, 7.4, 23.07], [4.1, 3.13, 23.12], [3.03, 5.29, 23.03], [1.48, 7.28, 23.03], [6.5, 2.99, 23.28], [-0.67, 11.84, 23.28], [-10.81, 11.72, 23.07], [-6.04, 7.09, 23.12], [-7.12, 9.25, 23.28], [-8.19, 11.66, 23.12], [-9.7, 13.86, 23.03], [-4.68, 9.33, 23.07], [-5.79, 11.51, 23.03], [-7.28, 13.97, 23.07], [-2.22, 9.7, 23.12], [-3.29, 11.86, 23.03], [-4.84, 13.85, 23.03], [0.18, 9.56, 23.28], [8.18, 14.03, 23.28], [-1.96, 13.91, 23.07], [2.81, 9.28, 23.12], [1.73, 11.44, 23.28], [0.66, 13.85, 23.12], [-0.85, 16.05, 23.03], [4.17, 11.52, 23.07], [3.06, 13.7, 23.03], [1.57, 16.16, 23.07], [6.62, 11.89, 23.12], [5.56, 14.05, 23.03], [4.01, 16.04, 23.03], [9.03, 11.75, 23.28], [5.93, 1.47, 13.36], [3.77, 3.68, 13.36], [-3.37, 7.29, 13.26], [1.69, 5.83, 13.38], [0.81, 2.92, 13.42], [2.54, 8.73, 13.35], [-1.24, 5.12, 13.35], [6.74, 4.38, 13.38], [4.65, 6.56, 13.34], [1.26, 7.54, 14.67], [5.48, 3.15, 14.66], [-1.69, 6.82, 14.62], [3.37, 5.37, 14.67], [2.54, 2.41, 14.66], [-4.61, 6.08, 14.63], [0.42, 4.64, 14.68], [-0.43, 1.64, 14.67], [-2.52, 3.9, 14.65], [-0.0, 6.33, 15.94], [4.22, 1.94, 15.93], [-2.94, 5.59, 15.92], [2.11, 4.13, 15.94], [1.27, 1.2, 15.93], [2.96, 7.06, 15.93], [-0.83, 3.39, 15.93], [7.17, 2.67, 15.94], [5.06, 4.86, 15.92], [5.9, 1.46, 18.29], [3.79, 3.64, 18.29], [-3.38, 7.3, 18.28], [1.68, 5.84, 18.28], [0.83, 2.91, 18.28], [8.85, 2.19, 18.29], [-1.27, 5.1, 18.29], [6.74, 4.38, 18.31], [4.64, 6.56, 18.28], [-0.39, 8.04, 13.34], [-2.56, 10.24, 13.34], [-9.68, 13.87, 13.13], [-4.64, 12.4, 13.39], [-5.51, 9.5, 13.35], [-3.81, 15.28, 13.34], [-7.56, 11.69, 13.34], [0.43, 10.95, 13.38], [-1.68, 13.11, 13.36], [-5.06, 14.11, 14.68], [-0.85, 9.73, 14.64], [-8.04, 13.4, 14.6], [-2.94, 11.92, 14.67], [-3.79, 8.98, 14.62], [-10.92, 12.67, 14.6], [-5.9, 11.18, 14.68], [-6.73, 8.25, 14.65], [-8.84, 10.47, 14.64], [-6.33, 12.89, 15.93], [-2.11, 8.51, 15.91], [-9.27, 12.17, 15.9], [-4.21, 10.7, 15.93], [-5.05, 7.78, 15.92], [-3.37, 13.62, 15.93], [-7.16, 9.97, 15.93], [0.85, 9.24, 15.93], [-1.26, 11.43, 15.93], [-0.43, 8.03, 18.29], [-2.53, 10.21, 18.29], [-9.7, 13.86, 18.28], [-4.64, 12.4, 18.27], [-5.49, 9.48, 18.28], [2.52, 8.76, 18.29], [-7.6, 11.67, 18.28], [0.42, 10.95, 18.31], [-1.69, 13.13, 18.29], [8.45, 10.22, 13.32], [6.3, 12.42, 13.35], [-0.84, 16.08, 13.25], [4.22, 14.59, 13.4], [3.35, 11.69, 13.33], [5.06, 17.47, 13.35], [1.31, 13.87, 13.34], [9.27, 13.12, 13.39], [7.17, 15.28, 13.36], [3.8, 16.3, 14.68], [7.99, 11.9, 14.64], [0.84, 15.58, 14.63], [5.91, 14.1, 14.68], [5.06, 11.15, 14.6], [-2.09, 14.85, 14.63], [2.96, 13.37, 14.68], [2.12, 10.45, 14.64], [0.02, 12.66, 14.64], [2.53, 15.08, 15.94], [6.74, 10.69, 15.91], [-0.42, 14.35, 15.91], [4.64, 12.88, 15.93], [3.8, 9.97, 15.91], [5.49, 15.81, 15.94], [1.69, 12.16, 15.93], [9.68, 11.42, 15.94], [7.59, 13.61, 15.93], [8.42, 10.22, 18.29], [6.32, 12.4, 18.29], [-0.85, 16.05, 18.28], [4.21, 14.59, 18.28], [3.36, 11.67, 18.28], [11.37, 10.95, 18.29], [1.25, 13.86, 18.29], [9.27, 13.13, 18.31], [7.16, 15.32, 18.29], [6.73, 4.38, 0.88], [-3.36, 4.44, 0.81], [-4.65, 6.58, 0.72], [0.46, 2.13, 0.81], [-0.81, 4.32, 0.76], [-2.13, 6.56, 0.72], [2.95, 2.18, 0.72], [1.73, 4.36, 0.68], [0.38, 6.52, 0.68], [5.4, 2.17, 0.81], [4.23, 4.44, 0.76], [2.93, 6.62, 0.69], [7.94, 2.18, 0.76], [-0.84, 1.44, 2.86], [-2.12, 3.66, 2.85], [-3.39, 5.85, 2.82], [1.7, 1.45, 2.82], [0.43, 3.65, 2.81], [-0.85, 5.83, 2.8], [4.2, 1.44, 2.83], [2.94, 3.65, 2.79], [1.68, 5.84, 2.77], [0.41, 8.01, 2.82], [5.46, 3.65, 2.85], [4.2, 5.86, 2.82], [2.94, 8.03, 2.82], [-2.12, 5.11, 4.87], [-3.38, 7.3, 4.88], [1.68, 2.92, 4.87], [0.42, 5.11, 4.88], [-0.84, 7.29, 4.88], [4.21, 2.93, 4.88], [2.94, 5.11, 4.88], [1.68, 7.28, 4.89], [6.74, 2.93, 4.88], [5.48, 5.13, 4.88], [-4.65, 5.1, 4.88], [0.41, 0.72, 4.88], [-0.86, 2.92, 4.88], [-0.86, 4.37, 6.93], [-2.1, 6.55, 6.91], [2.96, 2.2, 6.9], [1.69, 4.38, 6.95], [0.42, 6.55, 6.99], [5.49, 2.2, 6.93], [4.25, 4.42, 6.92], [2.95, 6.56, 7.0], [7.98, 2.19, 6.96], [6.75, 4.39, 6.95], [-3.38, 4.36, 6.94], [-4.66, 6.57, 6.91], [0.4, 2.19, 6.91], [0.43, 3.65, 9.01], [-0.88, 5.76, 9.01], [4.25, 1.43, 8.91], [3.09, 3.7, 8.93], [1.71, 5.8, 9.11], [0.38, 7.99, 9.07], [5.53, 3.63, 9.02], [4.27, 5.92, 9.09], [2.89, 8.06, 9.06], [-0.85, 1.5, 9.02], [-2.13, 3.64, 9.04], [-3.42, 5.82, 8.9], [1.68, 1.52, 8.88], [0.43, 5.14, 11.18], [-1.0, 7.05, 11.09], [4.53, 2.55, 11.14], [3.1, 5.48, 11.21], [1.56, 7.38, 11.2], [6.94, 2.88, 11.18], [5.38, 4.84, 11.17], [-4.88, 5.36, 11.12], [0.54, 1.1, 11.09], [-0.86, 3.11, 11.19], [-2.46, 5.06, 11.1], [-3.4, 7.32, 10.76], [0.42, 10.94, 0.89], [-9.68, 11.01, 0.82], [-10.96, 13.15, 0.73], [-5.86, 8.71, 0.81], [-7.13, 10.9, 0.76], [-8.45, 13.13, 0.73], [-3.37, 8.75, 0.72], [-4.59, 10.93, 0.68], [-5.94, 13.09, 0.69], [-0.91, 8.74, 0.81], [-2.09, 11.0, 0.76], [-3.39, 13.19, 0.68], [1.62, 8.74, 0.76], [-7.16, 8.02, 2.85], [-8.43, 10.24, 2.85], [-9.7, 12.42, 2.85], [-4.63, 8.02, 2.83], [-5.89, 10.23, 2.82], [-7.17, 12.41, 2.82], [-2.13, 8.01, 2.83], [-3.37, 10.22, 2.8], [-4.64, 12.41, 2.77], [-5.91, 14.58, 2.83], [-0.86, 10.2, 2.85], [-2.12, 12.41, 2.82], [-3.38, 14.59, 2.8], [-8.42, 11.69, 4.91], [-9.7, 13.87, 4.94], [-4.64, 9.5, 4.88], [-5.89, 11.69, 4.89], [-7.16, 13.87, 4.92], [-2.11, 9.49, 4.88], [-3.38, 11.68, 4.89], [-4.63, 13.86, 4.89], [0.43, 9.47, 4.89], [-0.84, 11.66, 4.88], [-10.96, 11.68, 4.92], [-5.91, 7.3, 4.88], [-7.16, 9.5, 4.88], [-7.15, 10.95, 6.97], [-8.42, 13.14, 6.99], [-3.37, 8.78, 6.91], [-4.63, 10.96, 6.98], [-5.9, 13.14, 7.0], [-0.83, 8.76, 6.92], [-2.09, 10.96, 6.95], [-3.37, 13.14, 6.99], [1.67, 8.74, 6.98], [0.43, 10.93, 6.95], [-9.68, 10.96, 6.98], [-10.96, 13.13, 7.0], [-5.92, 8.78, 6.92], [-5.86, 10.2, 9.07], [-7.18, 12.33, 9.05], [-2.08, 8.01, 8.89], [-3.29, 10.25, 9.01], [-4.64, 12.42, 9.1], [-5.99, 14.59, 9.11], [-0.82, 10.21, 9.02], [-2.11, 12.46, 9.08], [-3.47, 14.67, 9.03], [-7.17, 8.05, 9.02], [-8.43, 10.19, 9.04], [-9.69, 12.44, 9.06], [-4.65, 8.08, 8.89], [-4.33, 9.58, 11.1], [-5.89, 11.58, 11.19], [-7.55, 13.45, 11.16], [-1.92, 9.27, 11.06], [-3.34, 11.79, 11.19], [-4.87, 13.86, 11.2], [0.49, 9.5, 11.16], [-0.97, 11.55, 11.18], [-5.79, 7.64, 11.09], [-7.22, 9.58, 11.17], [-8.86, 11.43, 11.14], [-11.1, 12.25, 11.17], [9.26, 13.13, 0.89], [-0.82, 13.2, 0.81], [-2.11, 15.33, 0.72], [2.99, 10.9, 0.82], [1.72, 13.08, 0.76], [0.4, 15.32, 0.72], [5.48, 10.94, 0.73], [4.26, 13.12, 0.69], [2.9, 15.28, 0.68], [7.93, 10.93, 0.82], [6.75, 13.19, 0.77], [5.45, 15.38, 0.68], [10.46, 10.93, 0.76], [1.7, 10.2, 2.86], [0.43, 12.41, 2.86], [-0.85, 14.61, 2.83], [4.22, 10.21, 2.86], [2.97, 12.41, 2.83], [1.68, 14.59, 2.8], [6.72, 10.2, 2.86], [5.47, 12.4, 2.82], [4.21, 14.6, 2.78], [2.94, 16.77, 2.82], [7.98, 12.39, 2.86], [6.72, 14.6, 2.82], [5.47, 16.79, 2.8], [0.43, 13.86, 4.89], [-0.85, 16.05, 4.88], [4.21, 11.68, 4.92], [2.95, 13.87, 4.9], [1.69, 16.06, 4.88], [6.73, 11.68, 4.92], [5.46, 13.87, 4.9], [4.21, 16.05, 4.89], [9.26, 11.67, 4.9], [7.99, 13.86, 4.89], [-2.11, 13.85, 4.88], [2.95, 9.47, 4.92], [1.7, 11.67, 4.9], [1.7, 13.1, 6.97], [0.43, 15.3, 6.92], [5.47, 10.96, 7.0], [4.21, 13.14, 7.01], [2.94, 15.32, 7.0], [8.0, 10.95, 6.99], [6.73, 13.16, 6.98], [5.46, 15.33, 6.99], [10.5, 10.95, 6.97], [9.26, 13.14, 6.96], [-0.84, 13.1, 6.92], [-2.13, 15.31, 6.91], [2.96, 10.93, 6.99], [3.01, 12.33, 9.11], [1.67, 14.47, 9.03], [6.72, 10.19, 9.06], [5.56, 12.44, 9.06], [4.21, 14.58, 9.1], [2.9, 16.74, 9.09], [8.03, 12.42, 9.04], [6.74, 14.65, 9.09], [5.4, 16.85, 9.03], [1.67, 10.22, 9.04], [0.39, 12.37, 9.02], [-0.89, 14.56, 8.89], [4.25, 10.2, 9.07], [4.74, 11.57, 11.16], [3.1, 13.65, 11.21], [1.6, 15.61, 11.14], [7.13, 11.43, 11.13], [5.58, 13.93, 11.2], [4.08, 16.02, 11.2], [9.5, 11.73, 11.17], [7.98, 13.78, 11.18], [-2.42, 14.12, 11.13], [2.95, 9.96, 11.14], [1.53, 11.86, 11.16], [-0.01, 13.75, 11.11], [-0.85, 16.02, 10.76], [2.03, 3.16, 11.07]], "top_of_the_easiest_route_A": [[1.26, 7.54, 19.55], [5.49, 3.16, 19.59], [-1.69, 6.8, 19.56], [3.37, 5.35, 19.55], [2.53, 2.43, 19.56], [-4.65, 6.08, 19.56], [0.41, 4.61, 19.55], [-0.44, 1.72, 19.59], [-2.54, 3.87, 19.59], [0.0, 6.32, 20.85], [4.21, 1.93, 20.85], [-2.97, 5.6, 20.85], [2.1, 4.14, 20.85], [1.27, 1.22, 20.85], [2.94, 7.04, 20.85], [-0.84, 3.46, 20.9], [7.21, 2.64, 20.9], [5.0, 4.84, 20.9], [-5.07, 14.11, 19.55], [-0.83, 9.73, 19.59], [-8.01, 13.37, 19.56], [-2.95, 11.92, 19.55], [-3.79, 9.0, 19.56], [-10.97, 12.65, 19.56], [-5.91, 11.18, 19.55], [-6.76, 8.29, 19.59], [-8.87, 10.44, 19.59], [-6.32, 12.89, 20.85], [-2.11, 8.5, 20.85], [-9.29, 12.17, 20.85], [-4.23, 10.71, 20.85], [-5.05, 7.79, 20.85], [-3.38, 13.61, 20.85], [-7.16, 10.03, 20.9], [0.88, 9.21, 20.9], [-1.32, 11.41, 20.9], [3.78, 16.3, 19.55], [8.02, 11.92, 19.59], [0.84, 15.56, 19.56], [5.9, 14.11, 19.55], [5.06, 11.19, 19.56], [-2.12, 14.84, 19.56], [2.94, 13.37, 19.55], [2.09, 10.48, 19.59], [-0.02, 12.63, 19.59], [2.53, 15.08, 20.85], [6.74, 10.69, 20.85], [-0.44, 14.36, 20.85], [4.62, 12.9, 20.85], [3.8, 9.98, 20.85], [5.47, 15.8, 20.85], [1.68, 12.22, 20.9], [9.73, 11.4, 20.9], [7.53, 13.6, 20.9], [5.65, 5.27, 23.28], [-4.49, 5.15, 23.07], [0.28, 0.52, 23.12], [-0.79, 2.68, 23.28], [-1.87, 5.09, 23.12], [-3.38, 7.3, 23.03], [1.64, 2.77, 23.07], [0.53, 4.94, 23.03], [-0.96, 7.4, 23.07], [4.1, 3.13, 23.12], [3.03, 5.29, 23.03], [1.48, 7.28, 23.03], [6.5, 2.99, 23.28], [-0.67, 11.84, 23.28], [-10.81, 11.72, 23.07], [-6.04, 7.09, 23.12], [-7.12, 9.25, 23.28], [-8.19, 11.66, 23.12], [-9.7, 13.86, 23.03], [-4.68, 9.33, 23.07], [-5.79, 11.51, 23.03], [-7.28, 13.97, 23.07], [-2.22, 9.7, 23.12], [-3.29, 11.86, 23.03], [-4.84, 13.85, 23.03], [0.18, 9.56, 23.28], [8.18, 14.03, 23.28], [-1.96, 13.91, 23.07], [2.81, 9.28, 23.12], [1.73, 11.44, 23.28], [0.66, 13.85, 23.12], [-0.85, 16.05, 23.03], [4.17, 11.52, 23.07], [3.06, 13.7, 23.03], [1.57, 16.16, 23.07], [6.62, 11.89, 23.12], [5.56, 14.05, 23.03], [4.01, 16.04, 23.03], [9.03, 11.75, 23.28], [5.93, 1.47, 13.37], [3.76, 3.67, 13.38], [-3.4, 7.31, 13.27], [1.69, 5.88, 13.3], [0.8, 2.93, 13.42], [2.51, 8.77, 13.4], [-1.23, 5.13, 13.34], [6.73, 4.39, 13.38], [4.63, 6.58, 13.28], [1.25, 7.55, 14.66], [5.48, 3.16, 14.66], [-1.72, 6.81, 14.63], [3.36, 5.39, 14.63], [2.54, 2.42, 14.67], [-4.62, 6.08, 14.63], [0.44, 4.67, 14.66], [-0.43, 1.64, 14.66], [-2.52, 3.91, 14.65], [0.0, 6.34, 15.93], [4.22, 1.95, 15.94], [-2.94, 5.6, 15.92], [2.11, 4.15, 15.92], [1.27, 1.21, 15.93], [2.95, 7.07, 15.91], [-0.83, 3.41, 15.92], [7.16, 2.68, 15.94], [5.05, 4.88, 15.91], [5.89, 1.46, 18.29], [3.79, 3.64, 18.28], [-3.38, 7.3, 18.28], [1.68, 5.84, 18.27], [0.83, 2.92, 18.28], [8.85, 2.19, 18.29], [-1.27, 5.1, 18.28], [6.74, 4.38, 18.31], [4.63, 6.56, 18.28], [-0.45, 8.06, 13.4], [-2.57, 10.24, 13.36], [-9.64, 13.94, 13.27], [-4.64, 12.4, 13.4], [-5.52, 9.51, 13.35], [-3.8, 15.27, 13.33], [-7.57, 11.69, 13.32], [0.41, 10.94, 13.37], [-1.68, 13.1, 13.35], [-5.06, 14.11, 14.68], [-0.86, 9.76, 14.67], [-8.01, 13.39, 14.63], [-2.95, 11.92, 14.68], [-3.81, 8.99, 14.64], [-10.92, 12.68, 14.59], [-5.91, 11.19, 14.68], [-6.74, 8.26, 14.64], [-8.85, 10.48, 14.63], [-6.33, 12.89, 15.94], [-2.12, 8.51, 15.92], [-9.28, 12.17, 15.9], [-4.22, 10.7, 15.94], [-5.06, 7.78, 15.92], [-3.37, 13.62, 15.94], [-7.18, 9.98, 15.93], [0.84, 9.25, 15.94], [-1.26, 11.44, 15.94], [-0.43, 8.03, 18.29], [-2.53, 10.21, 18.29], [-9.7, 13.86, 18.28], [-4.64, 12.4, 18.28], [-5.49, 9.48, 18.28], [2.52, 8.76, 18.28], [-7.6, 11.67, 18.28], [0.42, 10.95, 18.32], [-1.69, 13.14, 18.29], [8.46, 10.23, 13.34], [6.31, 12.44, 13.36], [-0.84, 16.09, 13.25], [4.22, 14.6, 13.4], [3.34, 11.71, 13.35], [5.05, 17.48, 13.34], [1.3, 13.88, 13.34], [9.27, 13.14, 13.39], [7.17, 15.29, 13.35], [3.79, 16.3, 14.69], [8.01, 11.92, 14.65], [0.83, 15.58, 14.64], [5.91, 14.12, 14.69], [5.05, 11.2, 14.65], [-2.09, 14.85, 14.63], [2.95, 13.38, 14.69], [2.11, 10.49, 14.67], [0.01, 12.66, 14.65], [2.53, 15.09, 15.94], [6.74, 10.7, 15.92], [-0.42, 14.36, 15.92], [4.64, 12.89, 15.94], [3.8, 9.98, 15.92], [5.49, 15.82, 15.94], [1.68, 12.16, 15.94], [9.69, 11.43, 15.94], [7.6, 13.63, 15.94], [8.42, 10.22, 18.29], [6.32, 12.4, 18.29], [-0.85, 16.06, 18.28], [4.21, 14.59, 18.28], [3.36, 11.67, 18.29], [11.37, 10.95, 18.29], [1.25, 13.86, 18.29], [9.27, 13.14, 18.31], [7.16, 15.32, 18.29], [6.74, 4.36, 0.88], [-3.36, 4.42, 0.81], [-4.64, 6.56, 0.72], [0.46, 2.12, 0.8], [-0.81, 4.31, 0.76], [-2.12, 6.54, 0.72], [2.96, 2.16, 0.72], [1.74, 4.35, 0.68], [0.38, 6.51, 0.68], [5.41, 2.15, 0.8], [4.23, 4.42, 0.76], [2.93, 6.6, 0.68], [7.94, 2.16, 0.76], [-0.83, 1.42, 2.85], [-2.11, 3.63, 2.85], [-3.38, 5.83, 2.83], [1.7, 1.42, 2.82], [0.44, 3.62, 2.81], [-0.84, 5.8, 2.8], [4.21, 1.41, 2.82], [2.96, 3.62, 2.79], [1.69, 5.81, 2.77], [0.42, 7.98, 2.82], [5.47, 3.61, 2.84], [4.21, 5.82, 2.82], [2.95, 8.0, 2.8], [-2.11, 5.07, 4.87], [-3.36, 7.26, 4.89], [1.69, 2.88, 4.86], [0.43, 5.07, 4.88], [-0.82, 7.25, 4.89], [4.22, 2.88, 4.88], [2.96, 5.07, 4.88], [1.7, 7.24, 4.89], [6.75, 2.87, 4.88], [5.49, 5.06, 4.87], [-4.64, 5.06, 4.88], [0.43, 0.68, 4.87], [-0.84, 2.88, 4.88], [-0.84, 4.32, 6.93], [-2.08, 6.5, 6.92], [2.97, 2.15, 6.9], [1.71, 4.33, 6.96], [0.45, 6.5, 7.0], [5.5, 2.14, 6.94], [4.26, 4.35, 6.93], [2.98, 6.51, 7.0], [7.99, 2.13, 6.96], [6.77, 4.31, 6.94], [-3.36, 4.31, 6.93], [-4.64, 6.51, 6.92], [0.41, 2.14, 6.9], [0.45, 3.58, 8.99], [-0.84, 5.69, 9.04], [4.24, 1.37, 8.93], [3.08, 3.62, 8.96], [1.75, 5.78, 9.15], [0.47, 7.91, 9.1], [5.53, 3.56, 9.02], [4.26, 5.84, 9.12], [3.0, 8.06, 8.97], [-0.86, 1.43, 9.0], [-2.12, 3.56, 9.03], [-3.39, 5.75, 8.9], [1.68, 1.41, 8.86], [0.48, 4.96, 11.17], [-0.83, 6.94, 11.15], [4.49, 2.53, 11.14], [3.08, 5.07, 11.18], [6.95, 2.84, 11.18], [5.42, 4.8, 11.16], [-4.85, 5.33, 11.11], [0.47, 0.9, 11.02], [-0.86, 2.97, 11.17], [-2.42, 4.95, 11.09], [-3.28, 7.21, 10.78], [0.42, 10.93, 0.88], [-9.67, 11.0, 0.81], [-10.96, 13.13, 0.72], [-5.86, 8.69, 0.81], [-7.12, 10.88, 0.76], [-8.44, 13.11, 0.72], [-3.36, 8.73, 0.72], [-4.58, 10.92, 0.68], [-5.94, 13.08, 0.68], [-0.91, 8.72, 0.81], [-2.08, 10.98, 0.76], [-3.38, 13.17, 0.68], [1.62, 8.72, 0.76], [-7.15, 7.99, 2.85], [-8.42, 10.21, 2.85], [-9.69, 12.4, 2.83], [-4.62, 8.0, 2.83], [-5.88, 10.19, 2.82], [-7.16, 12.38, 2.81], [-2.12, 7.98, 2.83], [-3.36, 10.18, 2.8], [-4.63, 12.37, 2.78], [-5.9, 14.55, 2.82], [-0.85, 10.17, 2.85], [-2.11, 12.38, 2.81], [-3.37, 14.57, 2.79], [-8.4, 11.64, 4.89], [-9.67, 13.83, 4.89], [-4.62, 9.45, 4.89], [-5.88, 11.64, 4.89], [-7.13, 13.83, 4.89], [-2.1, 9.44, 4.89], [-3.36, 11.62, 4.89], [-4.62, 13.81, 4.88], [0.44, 9.44, 4.89], [-0.83, 11.62, 4.88], [-10.95, 11.63, 4.88], [-5.9, 7.25, 4.89], [-7.15, 9.45, 4.89], [-7.12, 10.88, 6.97], [-8.37, 13.09, 6.92], [-3.33, 8.71, 6.93], [-4.6, 10.89, 7.0], [-5.87, 13.08, 7.0], [-0.79, 8.7, 6.94], [-2.07, 10.89, 6.97], [-3.35, 13.07, 6.98], [1.7, 8.7, 6.96], [0.45, 10.88, 6.96], [-9.66, 10.86, 6.91], [-10.93, 13.1, 6.9], [-5.89, 8.71, 6.95], [-5.81, 10.11, 9.1], [-7.15, 12.24, 9.05], [-1.99, 7.94, 8.93], [-3.24, 10.17, 9.04], [-4.62, 12.34, 9.1], [-5.98, 14.51, 9.1], [-0.76, 10.12, 9.05], [-2.09, 12.36, 9.07], [-3.45, 14.58, 8.99], [-7.14, 7.98, 9.03], [-8.41, 10.1, 9.01], [-9.65, 12.28, 8.85], [-4.58, 8.0, 8.92], [-4.21, 9.47, 11.15], [-5.83, 11.49, 11.2], [-7.44, 13.39, 11.17], [-1.77, 9.16, 11.14], [-3.31, 11.73, 11.2], [-4.86, 13.82, 11.2], [0.71, 9.18, 11.23], [-0.93, 11.44, 11.16], [-12.06, 11.81, 11.24], [-5.74, 7.61, 11.09], [-7.21, 9.53, 11.16], [-8.88, 11.37, 11.09], [-9.97, 13.45, 10.85], [9.27, 13.12, 0.88], [-0.82, 13.18, 0.81], [-2.11, 15.32, 0.72], [2.99, 10.88, 0.81], [1.73, 13.07, 0.76], [0.41, 15.3, 0.72], [5.49, 10.92, 0.72], [4.27, 13.1, 0.69], [2.91, 15.27, 0.68], [7.94, 10.91, 0.81], [6.76, 13.18, 0.76], [5.46, 15.36, 0.69], [10.47, 10.92, 0.76], [1.7, 10.18, 2.85], [0.43, 12.39, 2.85], [-0.84, 14.58, 2.83], [4.24, 10.18, 2.83], [2.97, 12.38, 2.82], [1.69, 14.56, 2.8], [6.74, 10.18, 2.84], [5.48, 12.38, 2.81], [4.22, 14.56, 2.78], [2.95, 16.74, 2.81], [7.99, 12.37, 2.85], [6.73, 14.58, 2.82], [5.48, 16.76, 2.8], [0.44, 13.82, 4.88], [-0.84, 16.01, 4.88], [4.22, 11.64, 4.9], [2.96, 13.83, 4.89], [1.7, 16.01, 4.88], [6.75, 11.64, 4.9], [5.48, 13.82, 4.89], [4.22, 16.01, 4.89], [9.28, 11.63, 4.89], [8.0, 13.82, 4.89], [-2.1, 13.8, 4.86], [2.96, 9.44, 4.89], [1.7, 11.64, 4.89], [1.71, 13.06, 6.96], [0.44, 15.26, 6.92], [5.51, 10.92, 6.95], [4.22, 13.09, 7.0], [2.95, 15.27, 6.99], [8.02, 10.9, 6.98], [6.76, 13.1, 6.97], [5.48, 15.27, 6.99], [10.52, 10.89, 6.95], [9.27, 13.08, 6.95], [-0.82, 13.05, 6.91], [-2.12, 15.25, 6.88], [2.96, 10.9, 6.95], [3.01, 12.31, 9.1], [1.67, 14.43, 9.04], [6.72, 10.09, 9.02], [5.57, 12.39, 9.04], [4.22, 14.54, 9.1], [2.9, 16.7, 9.09], [8.03, 12.34, 9.05], [6.75, 14.59, 9.08], [5.42, 16.78, 9.02], [1.7, 10.16, 9.06], [0.41, 12.3, 9.01], [-0.88, 14.47, 8.87], [4.25, 10.21, 8.94], [4.67, 11.62, 11.15], [3.06, 13.64, 11.21], [1.59, 15.6, 11.15], [7.03, 11.32, 11.13], [5.56, 13.92, 11.2], [4.09, 16.0, 11.19], [9.41, 11.65, 11.17], [7.94, 13.7, 11.17], [-2.4, 14.0, 11.09], [3.03, 9.89, 11.15], [1.57, 11.74, 11.16], [0.04, 13.65, 11.1], [-0.85, 15.87, 10.77], [1.96, 2.88, 11.06]]}, "run_times": ["search for forms and paths on the learned potential PET-MAD, 8 runs (107 to 435 atoms): 2 to 3,021 s each on 8 vCPUs (AMD EPYC, Intel Xeon).", "search for forms and paths on the learned potential PET-MAD, 2 runs (434 to 436 atoms): 4,963 to 22,460 s each on 60 vCPUs (AMD EPYC, Intel Xeon).", "force constants on the learned potential PET-MAD, from which DFT's optimiser starts, 40 runs (434 to 435 atoms): 63 to 206 s each on 32 vCPUs (AMD EPYC, Intel Xeon).", "r²SCAN relaxations of forms, paths and saddles in the DFT code, 42 runs (434 to 435 atoms): 109 to 965 s each on one H100.", "search for forms and paths on the learned potential PET-MAD, 6 runs (434 to 435 atoms): 2 to 338 s each on 32 vCPUs (AMD EPYC, Intel Xeon).", "r²SCAN single point, with a search for lower electronic states, in the DFT code, 20 runs (107 to 435 atoms): 30 to 326 s each on one H100.", "PBEsol stresses of the perfect crystal, for its lattice, in the DFT code (1 atoms): 4 s on 16 vCPUs (AMD EPYC).", "PBEsol single point, with a search for lower electronic states, in the DFT code, 11 runs (107 to 435 atoms): 23 to 144 s each on one H100.", "RPBE stresses of the perfect crystal, for its lattice, in the DFT code (1 atoms): 5 s on 16 vCPUs (AMD EPYC).", "RPBE single point, with a search for lower electronic states, in the DFT code, 11 runs (107 to 435 atoms): 25 to 173 s each on one H100.", "r²SCAN relaxations of forms, paths and saddles in the DFT code, 10 runs (107 to 108 atoms): 333 to 1,155 s each on 16 vCPUs (AMD EPYC, AMD EPYC 9755, Intel Xeon 6975P-C, Intel Xeon Platinum 8259CL)."]}